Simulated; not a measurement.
{"fragment": "Si", "formula": "Si", "face": "CoAl(110)", "about": "Part of a survey of atoms and small clusters of C, B, Si and P, some with N or O, which a precursor or co-reactant might leave in the thermal atomic layer deposition of CoAl on itself. The slab was cut from the crystal at rev-vdW-DF2's lattice (a = 2.839 Å), and is 6.2 Å thick, with its lowest 50% of atoms held and Al and Co outermost. It's the face that NiAl and RhAl have lowest in rev-vdW-DF2, and its surface energy is 5% above that of CoAl's own lowest, (210), at the middle of the film's range of chemical potentials. In rev-vdW-DF2's tests of this slab with Cl, CO and an adatom, a finer k-mesh than the energies' moved an energy of adsorption by up to 0.02 eV (0.8%), a wider cell (where the site was the same) by 0.006 eV (0.3%), and more held layers by 0.04 eV (1.9%), where the percentages are of those energies' mean size. The clean slab has no moment in rev-vdW-DF2, but r²SCAN+rVV10 has a magnetic state that is 41 meV an atom lower, which isn't used.", "method": "Plane-wave PAW DFT. rev-vdW-DF2 made the structures and vibrations, from starts that learned potentials proposed, and r²SCAN+rVV10, optB88-vdW and RPBE are single points on those structures. optB88-vdW is close kin to rev-vdW-DF2, so their agreement shows little, and RPBE has no dispersion, so it binds large fragments too weakly. A star marks what is adsorbed. Each fragment is alone in its cell on a clean face, where a film that grows is crowded and rough. Energies are electronic, with no zero-point energy unless they say so. The slab is Al32Co32, with its lowest 32 atoms held, in a cell of 0.91 nm² by 22.5 Å, with a dipole correction. Its k-mesh is 2×2 shifted for structures and 3×3 shifted for energies, which are extrapolated from a Gaussian smearing of 0.2 eV. Each energy had a search for lower electronic states. rev-vdW-DF2's also tested for a magnet, and the other methods have spin only where it found one. Free molecules and solids were relaxed in rev-vdW-DF2 too, in cells and meshes of their own, and each method has one cutoff for them and the slab. Atoms count as bonded within 1.22 times the sum of their covalent radii plus 0.1 Å, and hollows of different stacking aren't told apart. Wavenumbers are with the slab held still, so by the reduced mass the stretch of a bond to one of its atoms is too low, by up to about half where that atom is much the lighter.", "search": "The learned potential PET-MAD relaxed 32 starts, which were made by docking it at random sites. Another learned potential relaxed 48 more starts. DFT relaxed 2 of the proposed structures.", "known_errors": ["Against 9 binding energies of H, O and small molecules on Ru, Rh and Ir, derived from measurements, the mean absolute error was 0.33 eV (29% of the mean size) in rev-vdW-DF2, 0.49 (43%) in r²SCAN+rVV10, 0.33 (29%) in optB88-vdW and 0.29 (25%) in RPBE. In rev-vdW-DF2, all of them were too strong. RPBE's error is mostly that of NH₃ and two alkanes, which it binds too weakly or not at all. In rev-vdW-DF2, 7 differences between them of over 0.2 eV (0.61 on average) were 25% off, and 100% had the right sign. So rev-vdW-DF2 missed our pass mark (0.2 eV and 25%, with differences under 50% off and 85% right in sign). Trends between faces are barely tested. No measured case had a halogen, a precursor or a large ligand, or was on Mo or a compound.", "No measured case had B, Si, P, a bare cluster or a C–C scission, and the error in an energy of formation grows with each atom.", "A random 75 early fragments were searched again, about three times as hard and from another seed. In rev-vdW-DF2 that found a state over 0.1 eV lower (3% of a mean formation energy) in 6 of them, by at most 0.8 eV. The larger ones among them had had about 50 to 65 starts on PET-MAD, where later ones have 112."], "formation_energy_eV": {"reaction": "SiH4(g) → Si* + 2 H2(g)", "rev-vdW-DF2": -0.76, "r²SCAN+rVV10": -0.76, "optB88-vdW": -0.63, "RPBE": -0.45, "range": "0.31 eV, 48% of their mean size (0.13 eV without RPBE)", "signs": "agree"}, "in_rev-vdW-DF2": {"bonded": "Si to 2 Al and 2 Co", "bonds_to_the_slab_Å": {"Si1–Co(s)": [2.2, 2.2], "Si1–Al(s)": [2.67, 2.67]}, "bader_charge_e": 0.02, "work_function_eV": {"clean": 5.0, "with_it": 4.95}, "d_band_centre_of_the_bonded_atoms_when_clean_eV": -0.72, "largest_move_of_a_slab_atom_Å": 0.12, "wavenumbers_cm-1": "173 227 312", "structure_Å": "Si1 0.00 0.00 1.57; Al(s) -1.71 1.21 -0.08; Al(s) 1.71 -1.21 -0.08; Co(s) -0.82 -1.15 -0.11; Co(s) 0.82 1.15 -0.11"}, "run_times": ["a search for a fragment's poses with the learned potential PET-MAD (65 atoms): 54 s on 16 vCPUs (AMD EPYC).", "relaxations with a learned potential, and not DFT (65 atoms): 3 s on one shared H100.", "rev-vdW-DF2 relaxation of a slab, 3 runs (64 to 65 atoms): 17 to 60 s each on 16 vCPUs (AMD EPYC).", "rev-vdW-DF2 single point on a slab, with a search for lower electronic states, 3 runs (64 to 65 atoms): 11 to 319 s each on 16 vCPUs (AMD EPYC, Intel Xeon).", "r²SCAN+rVV10 single point on a slab, with a search for lower electronic states, 2 runs (64 to 65 atoms): 62 to 70 s each on 16 vCPUs (AMD EPYC).", "optB88-vdW single point on a slab, with a search for lower electronic states, 2 runs (64 to 65 atoms): 23 to 34 s each on 16 vCPUs (AMD EPYC, Intel Xeon).", "RPBE single point on a slab, with a search for lower electronic states, 2 runs (64 to 65 atoms): 15 to 17 s each on 16 vCPUs (AMD EPYC).", "rev-vdW-DF2 force constants of an adsorbate by finite differences in the DFT code (65 atoms): 67 s on 16 vCPUs (Intel Xeon)."]}